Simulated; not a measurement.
{"formula": "Rb2ZnP2Se6", "space_group": "P-1", "property": "effective masses", "method": {"name": "r²SCAN+rVV10 without spin–orbit coupling or phonons, as the bare bands' conductivity masses, averaged over each edge's carriers at 300 K", "program": "The DFT code and BoltzTraP2 26.3.1", "known_error": "In our tests against HSE06 with spin–orbit coupling, r²SCAN's mean masses were 8% off for the electrons of 12 semiconductors and 13% off for the holes of nine, which were mostly too light."}, "notes": ["A carrier's mass is the harmonic mean over directions.", "The distance to the next band is the least at one k-point, among the states within 0.1 eV of the edge.", "The remaining notes are on the crystal's structure and ground state.", "The gap in r²SCAN+rVV10 is typically 20 to 30% too narrow, by our tests."], "values": {"electron_mass_mₑ": 0.9, "electron_masses_by_direction_mₑ": {"at 27° from the normal to the ac plane": 0.49, "at 17° from c": 1.2, "at 11° from the normal to the bc plane": 2.3}, "electron_density_of_states_mass_mₑ": 1.7, "effective_density_of_conduction_states_at_300_K_per_cm3": 5.7e+19, "conduction_bottom_at": "Γ", "distance_to_the_next_conduction_band_eV": 0.15, "hole_mass_mₑ": 2.5, "hole_masses_by_direction_mₑ": {"at 24° from [011]": 1.6, "at 18° from [11−1]": 2.9, "at 28° from the normal to the bc plane": 4.3}, "hole_density_of_states_mass_mₑ": 3.4, "effective_density_of_valence_states_at_300_K_per_cm3": 1.6e+20, "valence_top_at": "Γ", "distance_to_the_next_valence_band_eV": 0.02}, "structure": {"cell": {"a": 7.59, "b": 7.443, "c": 12.711, "alpha": 105.68, "beta": 96.37, "gamma": 111.12}, "sites": [["Rb", "2i", 0.0888, 0.2364, 0.4076], ["Rb", "2i", 0.2035, 0.401, 0.1043], ["Zn", "2i", 0.4478, 0.0215, 0.7501], ["P", "2i", 0.3449, 0.8793, 0.9704], ["P", "2i", 0.4138, 0.829, 0.4592], ["Se", "2i", 0.1247, 0.7453, 0.3662], ["Se", "2i", 0.2074, 0.0103, 0.8663], ["Se", "2i", 0.2389, 0.8974, 0.1267], ["Se", "2i", 0.3244, 0.5832, 0.8806], ["Se", "2i", 0.4194, 0.7101, 0.6007], ["Se", "2i", 0.4062, 0.2553, 0.6539]], "relaxed_in": "r²SCAN+rVV10", "starting_structure": "a calculated one from the Materials Cloud three-dimensional crystals database, as copied in the data set Massive Atomic Diversity"}, "ground_state": {"method": "r²SCAN+rVV10", "program": "dft", "energy_above_hull_meV_per_atom": 0, "magnetic_order": "none"}, "run_times": {"this_property": ["r²SCAN+rVV10 single point with band energies, 6 runs (22 atoms, 18 k-points): from 9 s (bands at 7 k-points) to 68 s (bands at 293 k-points) on 16 vCPUs (AMD EPYC), summing to 4.3 min.", "BoltzTraP2, band interpolation and Boltzmann transport (22 atoms, 8 bands, 581 irreducible k-points): 30 s on 4 vCPUs (AMD EPYC).", "Together these used 71 vCPU-minutes."]}}